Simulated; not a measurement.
{"step": "Si–Si + H₂ → Si–H + H–Si", "site": "a vacancy of O", "place": "5.0 Å into the amorphous SiO₂ from interface 1, Si(110) under SiO₂", "stack": "SiO₂ on Si(110)", "series": ["the reactions of one O vacancy (at O209, a vacancy of O) in a stack of SiO₂ on Si(110), by the reagent", "the step Si–Si + H₂ → Si–H + H–Si, at the O vacancy of amorphous SiO₂ in a stack of SiO₂ on Si(110), by its depth at interface 1, Si(110) under SiO₂"], "model": "The clean cell has 231 atoms and is 10.9 × 11.5 Å in the plane. It repeats 19 Å of Si and 12 Å of amorphous SiO₂, with no vacuum. In the plane the Si has r²SCAN's lattice constant (a = 5.444 Å). The film is one small, fully bonded network of about 2.3 g/cm³, which stands in for the glass. The channel's atoms with one, two and three bonds to O number 10, 1 and 0 at interface 1, and 10, 0 and 0 at interface 2. The cell is one of 48 networks that were annealed by switching bonds under a model of springs, with six H atoms on chosen sorts of site. The learned potential PET-MAD relaxed the lowest, and r²SCAN chose among eight for a low energy, a clean gap, a small field in the channel and a usual density. The cell was aged until 47 anneals and pushes with PET-MAD proposed nothing that r²SCAN put 0.01 eV lower. r²SCAN then relaxed its atoms and its period. A real interface has many local structures, and this is only one.", "method": "Plane-wave PAW DFT in our DFT code, with waves that fade out about a cutoff of 510 eV and end at 561, the one k-point (¼, ¼, ¼) and 0.01 eV of Gaussian smearing. A model of springs sketched routes for this step, with its possible partners and the sides from which they meet. A learned potential followed those, and proposed 3 routes. The meta-GGA r²SCAN took a single point at each one's top, and relaxed the ends of the lowest 2, with all atoms free in a fixed lattice. It ran a climbing-image nudged elastic band of five inner images on 2 of them, and the one with about the lowest top is given, with a preference for the named bonds and for low ends. The screened hybrid HSE06 then relaxed that route's ends and band again. The values in the double range-separated hybrid HISS are single points on HSE06's structures. The values in r²SCAN+rVV10 and the GGA RPBE are single points on r²SCAN's structures. The periodic images of each stage's fitted dipole are removed by this study's own model of layered dielectrics. Every functional's start, top and end were solved with a search for lower electronic states. This is one step at one site of one model, and another mechanism can be lower. The energies have no vibrations, tunnelling or temperature.", "known_errors": "Against 10 measured activation energies of H₂'s reaction with dangling bonds and of the H's loss, with zero-point terms, HSE06 was 0.35 eV off on average (16% of their size). That missed our marks, but beat predicting no change between like cases. The others' mean misses were: HISS 0.36 eV (17%), r²SCAN 0.39 eV (18%). At the Si and Ge of a channel, its barriers counted from H₂ in the gas were on average 0.33 eV too low (21%), and its energies to free an H atom 0.48 eV too high (18%). Some of the measured barriers count from H₂ dissolved in the oxide, which could move that first error by 0.1 eV (6%) either way. Those are all in Si, SiGe, SiC or SiO₂, and no other material's, passivant's or step's energy was checked. In 162 cases drawn at random, a wider search from another seed found a top over 0.1 eV lower in r²SCAN for 11, by up to 1.05 eV (65% of its barrier). In 124 cases, VASP's r²SCAN barrier on the same structures differed by 0.01 eV on average (0.9%). A site alone was relaxed once from the clean stack's structure, with no search for lower forms. ", "conventions": "The reaction energy is the end's less the start's. Each is this route's own local minimum, with the reactants or the products side by side, and their lowest form can lie well under it. Atoms keep their numbers in the clean stack, but for added ones and the site's own H, which follow those, and z runs across the layers. Each near atom is given in one periodic image, so a bond may cross the cell's edge. An IAO charge is an atom's charge in our DFT code's intrinsic atomic orbitals.", "bonds_in_HSE06": {"broken": ["Si136–Si158", "H232–H233"], "formed": ["Si136–H232", "Si158–H233"]}, "barrier_eV": {"HSE06": 2.05, "HISS": 2.17, "r²SCAN": 2.03, "r²SCAN+rVV10": 2.04, "RPBE": 1.99}, "reverse_barrier_eV": {"HSE06": 2.62, "HISS": 2.91, "r²SCAN": 2.57, "r²SCAN+rVV10": 2.55, "RPBE": 2.33}, "reaction_energy_eV": {"HSE06": -0.58, "HISS": -0.73, "r²SCAN": -0.54, "r²SCAN+rVV10": -0.52, "RPBE": -0.34}, "eV over the neutral site alone and H₂ in the gas": {"start": {"HSE06": 0.16, "HISS": 0.12, "r²SCAN": 0.11, "r²SCAN+rVV10": 0.01, "RPBE": 0.38}, "top": {"HSE06": 2.21, "HISS": 2.3, "r²SCAN": 2.13, "r²SCAN+rVV10": 2.05, "RPBE": 2.37}, "end": {"HSE06": -0.42, "HISS": -0.61, "r²SCAN": -0.44, "r²SCAN+rVV10": -0.51, "RPBE": 0.04}}, "agreement_of_the_functionals": {"spread_of_the_barrier": "0.18 eV, or 9% of HSE06's barrier", "all_give_the_reaction_energy_one_sign": true}, "paths": {"HSE06": {"distance_along_it_angstrom": [0.0, 0.42, 1.39, 2.49, 3.49, 4.59, 5.77], "uncorrected_energy_eV": [0.0, 0.0, 0.06, 0.54, 2.05, -0.25, -0.58], "lengths_angstrom": {"Si136–Si158": [2.39, 2.39, 2.4, 2.46, 2.68, 3.19, 3.34], "Si136–H232": [3.2, 3.1, 3.03, 2.4, 1.72, 1.47, 1.46], "Si158–H233": [3.63, 3.43, 2.76, 2.52, 1.97, 1.45, 1.45], "H232–H233": [0.74, 0.74, 0.74, 0.75, 1.03, 1.74, 1.99]}}, "r²SCAN": {"distance_along_it_angstrom": [0.0, 0.96, 1.2, 2.42, 3.92, 5.08, 6.29], "uncorrected_energy_eV": [0.0, 0.01, 0.02, 0.21, 2.03, -0.24, -0.54], "lengths_angstrom": {"Si136–Si158": [2.39, 2.39, 2.39, 2.42, 2.67, 3.2, 3.34], "Si136–H232": [3.18, 3.22, 3.25, 2.78, 1.73, 1.47, 1.46], "Si158–H233": [3.58, 3.14, 3.12, 2.64, 1.97, 1.44, 1.45], "H232–H233": [0.74, 0.74, 0.74, 0.74, 1.04, 1.77, 2.02]}}}, "hydrogen's_vibrations_in_r²SCAN": {"moving_atoms_with_all_others_held": ["H232", "H233"], "harmonic_modes_per_cm": {"start": [122, 207, 254, 321, 455, 4442], "top": ["1261i", 513, 1046, 1150, 1675, 1960], "end": [792, 837, 858, 1044, 2285, 2376], "H₂ in the gas": [4437]}, "zero_point_energy_to_add_eV": {"barrier": {"H": 0.034, "D": 0.024}, "top_over_H₂_in_the_gas": {"H": 0.12, "D": 0.08}, "reverse_barrier": {"H": -0.115, "D": -0.081}, "reaction_energy": {"H": 0.148, "D": 0.105}}}, "rates": {"about": "Estimates as (kT/h) exp(−barrier/kT), with any zero-point term above, and with no entropy or tunnelling. They are for atoms that already lie as at that end, so the supply of a reactant isn't in them. A barrier under 0.15 eV has none, nor has a path with no top between its ends, or an end that is held or that lies over a dip. The isotope ratio is from the harmonic partition functions of the modes above. An error of 0.1 eV is a factor of 18 at 125 °C, and of 6 at 400 °C.", "forward at 125 °C": {"log10_per_second": {"HSE06": -13.5, "HISS": -15.0, "r²SCAN": -13.2, "r²SCAN+rVV10": -13.3, "RPBE": -12.7}, "spread_in_decades": 2.3, "rate_over_that_with_D_for_every_moving_H": 1.8}, "forward at 400 °C": {"log10_per_second": {"HSE06": -2.5, "HISS": -3.4, "r²SCAN": -2.3, "r²SCAN+rVV10": -2.4, "RPBE": -2.0}, "spread_in_decades": 1.4, "rate_over_that_with_D_for_every_moving_H": 1.9}, "reverse at 125 °C": {"log10_per_second": {"HSE06": -18.8, "HISS": -22.5, "r²SCAN": -18.2, "r²SCAN+rVV10": -17.9, "RPBE": -15.1}, "spread_in_decades": 7.4, "rate_over_that_with_D_for_every_moving_H": 2.8}, "reverse at 400 °C": {"log10_per_second": {"HSE06": -5.6, "HISS": -7.8, "r²SCAN": -5.2, "r²SCAN+rVV10": -5.1, "RPBE": -3.4}, "spread_in_decades": 4.4, "rate_over_that_with_D_for_every_moving_H": 1.9}}, "electrons_in_HSE06": {"gap of Si, eV": 1.13, "start": {"iao_charges": {"H232": 0.0, "H233": 0.0, "Si158": 1.38, "Si136": 1.39}, "localised orbitals over the valence edge of Si": [{"eV": -2.39, "spin": "both", "filling": 1.0, "largest_shares": {"Si158": 0.17, "Si136": 0.16, "O223": 0.08, "O229": 0.06}}]}, "top": {"iao_charges": {"H232": -0.13, "H233": 0.04, "Si158": 1.32, "Si136": 1.55}, "localised orbitals over the valence edge of Si": [{"eV": -0.85, "spin": "both", "filling": 1.0, "largest_shares": {"H232": 0.17, "Si158": 0.14, "H233": 0.11, "O230": 0.04}}]}, "end": {"iao_charges": {"H232": -0.19, "H233": -0.21, "Si158": 1.6, "Si136": 1.57}, "localised orbitals over the valence edge of Si": [{"eV": -3.23, "spin": "both", "filling": 1.0, "largest_shares": {"H232": 0.11, "H233": 0.1, "O182": 0.04, "O162": 0.04}}, {"eV": -3.22, "spin": "both", "filling": 1.0, "largest_shares": {"H232": 0.1, "H233": 0.1, "O182": 0.04, "O162": 0.03}}]}}, "ends_in_HSE06": {"start": [{"atom": "H232", "bonds_angstrom": {"H233": 0.741}}, {"atom": "H233", "bonds_angstrom": {"H232": 0.741}}, {"atom": "Si158", "bonds_angstrom": {"O162": 1.626, "O230": 1.632, "O206": 1.645, "Si136": 2.395}, "bond_angles_degrees": [90.3, 105.8, 107.4, 110.2, 119.4, 121.7]}, {"atom": "Si136", "bonds_angstrom": {"O182": 1.62, "O223": 1.625, "O229": 1.644, "Si158": 2.395}, "bond_angles_degrees": [92.4, 100.4, 107.4, 108.3, 108.3, 137.3]}], "end": [{"atom": "H232", "bonds_angstrom": {"Si136": 1.461}}, {"atom": "H233", "bonds_angstrom": {"Si158": 1.452}}, {"atom": "Si158", "bonds_angstrom": {"H233": 1.452, "O162": 1.6, "O206": 1.619, "O230": 1.628}, "bond_angles_degrees": [103.8, 107.8, 108.0, 110.9, 112.5, 113.7]}, {"atom": "Si136", "bonds_angstrom": {"H232": 1.461, "O182": 1.607, "O223": 1.623, "O229": 1.628}, "bond_angles_degrees": [103.8, 107.0, 108.6, 110.8, 113.2, 113.4]}]}, "near_atoms_in_HSE06_angstrom": {"start": {"H233": [-1.37, 1.64, -0.15], "H232": [-1.74, 1.04, -0.36], "Si136": [0.92, -0.48, -1.28], "Si158": [1.32, -0.45, 1.08], "O223": [0.6, -2.06, -1.5], "O182": [0.03, 0.35, -2.34], "O230": [1.32, 0.97, 1.88], "O229": [2.51, -0.22, -1.62], "O162": [0.61, -1.52, 2.08], "O165": [1.57, 2.7, -0.05], "Si131": [1.07, 2.51, 1.48], "O178": [-0.51, 2.88, 1.63], "O191": [-1.79, -2.53, -0.53], "O206": [2.86, -0.97, 0.84], "Si156": [-0.4, -3.22, -1.01], "O183": [-3.42, -0.53, -0.78], "Si141": [3.63, -0.81, -0.6], "Si138": [-3.18, -1.93, -0.01], "O167": [0.18, -3.98, 0.29], "Si157": [-0.5, 1.11, -3.67], "O189": [-1.34, 2.4, -3.19], "Si151": [0.19, -1.88, 3.6], "Si134": [-1.69, 2.9, 2.74], "O195": [-0.25, -0.53, 4.38], "O225": [-3.1, 3.01, 1.95], "O202": [-4.19, 1.94, -1.17], "O180": [4.16, -2.19, -1.21], "Si159": [-4.65, 0.39, -1.26], "H121": [0.78, -2.01, -4.79]}, "top, those over 0.1 Å from the start": {"H233": [0.0, 0.0, 0.0], "H232": [-0.72, 0.14, -0.72], "Si136": [0.79, -0.4, -1.34], "Si158": [1.44, -0.47, 1.26], "O223": [0.5, -1.99, -1.39], "O182": [0.27, 0.34, -2.68], "O230": [1.51, 0.99, 2.04], "O229": [2.4, -0.14, -1.45], "O162": [0.75, -1.54, 2.27], "Si131": [1.13, 2.47, 1.55], "O178": [-0.48, 2.73, 1.67], "O191": [-1.88, -2.6, -0.54], "O206": [2.96, -1.0, 0.93], "Si157": [-0.49, 1.17, -3.81], "Si151": [0.19, -1.92, 3.72], "O195": [-0.28, -0.57, 4.49], "O180": [4.06, -2.17, -1.25]}, "end, those over 0.1 Å from the start": {"H233": [0.42, -0.78, 0.64], "H232": [-0.02, 0.54, -0.78], "Si136": [0.77, -0.31, -1.67], "Si158": [1.52, -0.59, 1.57], "O223": [0.44, -1.89, -1.52], "O182": [0.4, 0.22, -3.14], "O230": [1.52, 0.97, 2.03], "O229": [2.38, -0.13, -1.45], "O162": [1.2, -1.61, 2.76], "O178": [-0.49, 2.69, 1.67], "O191": [-1.88, -2.58, -0.54], "O206": [2.95, -1.0, 0.93], "Si157": [-0.53, 1.2, -4.01], "Si151": [0.25, -1.99, 3.98], "Si134": [-1.67, 2.78, 2.77], "O195": [-0.3, -0.61, 4.63], "O225": [-3.08, 2.9, 1.99], "O180": [4.03, -2.18, -1.24]}}, "other_routes_in_r²SCAN": ["Its top lies 0.02 eV over the given one's."], "run_times": ["r²SCAN relaxation in our DFT code (231 atoms): 48 s on 16 vCPUs (AMD EPYC).", "r²SCAN single point with a search for lower states in our DFT code, 5 runs (230 to 232 atoms): 83 to 389 s each on 16 vCPUs (AMD EPYC, AMD EPYC 9755, Intel Xeon).", "sketches of the reaction's routes from a model of springs: 5 s on 2 vCPUs (AMD EPYC).", "searches for saddles and their ends with a learned potential, and not DFT (232 atoms): 28 s on one shared H100.", "r²SCAN single point in our DFT code, 3 runs (232 atoms): 32 to 64 s each on 16 vCPUs (AMD EPYC, Intel Xeon).", "r²SCAN relaxation of a reaction's end in our DFT code, 5 runs (230 to 232 atoms): 77 to 132 s each on 16 vCPUs (AMD EPYC, Intel Xeon).", "r²SCAN elastic band in our DFT code, 2 runs (232 atoms): 968 to 995 s each on 16 vCPUs (AMD EPYC).", "HSE06 relaxation in our DFT code (231 atoms): 241 s on 16 vCPUs (AMD EPYC).", "HSE06 single point with a search for lower states in our DFT code (231 atoms): 36 s on one H100.", "HSE06 relaxation of a reaction's end in our DFT code, 3 runs (230 to 232 atoms): 255 to 668 s each on 16 vCPUs (AMD EPYC, Intel Xeon).", "HSE06 elastic band in our DFT code (232 atoms): 3,309 s on 32 vCPUs (Intel Xeon).", "HSE06 single point with a search for lower states in our DFT code, 4 runs (230 to 232 atoms): 787 to 1,336 s each on 16 vCPUs (AMD EPYC, Intel Xeon, Intel Xeon 6975P-C).", "HISS single point with a search for lower states in our DFT code, 4 runs (230 to 232 atoms): 796 to 1,855 s each on 16 vCPUs (AMD EPYC, Intel Xeon).", "HISS single point with a search for lower states in our DFT code (231 atoms): 59 s on one H100.", "RPBE single point with a search for lower states in our DFT code, 5 runs (230 to 232 atoms): 56 to 119 s each on 16 vCPUs (AMD EPYC, Intel Xeon).", "r²SCAN+rVV10 single point with a search for lower states in our DFT code, 5 runs (230 to 232 atoms): 77 to 208 s each on 16 vCPUs (AMD EPYC, AMD EPYC 9755, Intel Xeon).", "r²SCAN displacements of hydrogen in our DFT code, 3 runs (232 atoms): 284 to 391 s each on 16 vCPUs (AMD EPYC, Intel Xeon)."]}